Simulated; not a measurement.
{"series": "P in place of Al at the interfaces of RuAl (CsCl type)", "what_changes": "the other material or the faces that meet", "about": "These values are gathered from the members' own records, and the series may have further members that aren't given here. A pair of members is compared in the methods that have both. The methods disagree on it if two put it in opposite orders, each by more than any stated margin, and it's otherwise too close to tell if one is within that margin. Signs are counted likewise. A percentage is null where the mean size is within the margin. Agreement between methods doesn't show that they're right.", "quantities": [{"quantity": "segregation energy, in eV: the guest's lowest form at the interface less its lowest in the bulk, so negative where it's bound", "methods_and_checks": ["r²SCAN relaxations, from a learned potential's search, with the other methods as single points on those structures, scaled to their own lattices. They're at 0 K, with one guest in a small periodic cell. A guest is kept to its named sort of site, in the bulk too, though it may prefer another. In our tests on 6 cases at interfaces, twice the area moved the lowest segregation energy by 0.04 eV on average (8% of the mean size, and at most 0.11 eV), and the change in the work of separation by 0.07 eV on average (8% of the mean size, and at most 0.18 eV). Harder searches on other potentials found a form over 0.05 eV lower, in the bulk or at the interface, in none of 20 random cases, and on the faces in 4 of 20. None of those tests had a compound wire or SiO2. Too few measurements could be compared to pass or fail our segregation energies at interfaces. Against the only one, a loosely measured enthalpy at Al's interface with Al₂O₃, r²SCAN bound the guest too weakly, by 57% of the measured size."], "members": [{"member": "coincidence interface of RuAl(110) with N-terminated TiN(111)", "r²SCAN": 0.03, "PBEsol": 0.04, "RPBE": 0.02}, {"member": "coincidence interface of RuAl(110) with Si-terminated 3C-SiC(111)", "note": "In r²SCAN, at the interface, the cell without the guest is magnetic, which may be an artefact.", "r²SCAN": -0.52, "PBEsol": -0.46, "RPBE": -0.47}, {"member": "coincidence interface of RuAl(110) with Ti-terminated TiN(111)", "r²SCAN": -0.71, "PBEsol": -0.66, "RPBE": -0.69}, {"member": "coincidence interface of RuAl(110) with Ti(0001)", "r²SCAN": -0.21, "PBEsol": -0.15, "RPBE": -0.18}, {"member": "coincidence interface of RuAl(110) with Ta-terminated WC-type TaN(0001)", "r²SCAN": -0.65, "PBEsol": -0.57, "RPBE": -0.62}, {"member": "metastable form of the coincidence interface of RuAl(110) with O-terminated α-quartz SiO2(0001)", "note": "The clean interface is only metastable. In r²SCAN, at the interface, the final single point has forces of up to 0.27 eV/Å, so the form may lie somewhat lower. In r²SCAN and RPBE, at the interface, the cell without the guest is magnetic, which may be an artefact. The clean interface already has Ru on sites of the crystal's Al (0.5 to 2.6 Å from the plane). Sites here are named by their atoms in the clean cell. So a guest or vacancy in such an atom's place is really on the other sublattice, and its binding includes that antisite's removal, while the other element in its place restores the crystal's order.", "r²SCAN": -0.46, "PBEsol": -0.43, "RPBE": -0.51}, {"member": "coincidence interface of RuAl(110) with O-terminated α-quartz SiO2(0001)", "note": "In r²SCAN, at the interface, the final single point has forces of up to 0.25 eV/Å, so the form may lie somewhat lower. In r²SCAN and RPBE, at the interface, the cell without the guest is magnetic, which may be an artefact. The clean interface already has Ru on sites of the crystal's Al (2.4 to 2.6 Å from the plane). Sites here are named by their atoms in the clean cell. So a guest or vacancy in such an atom's place is really on the other sublattice, and its binding includes that antisite's removal, while the other element in its place restores the crystal's order.", "r²SCAN": -0.42, "PBEsol": -0.32, "RPBE": -0.43}], "agreement": {"margin": 0.05, "all methods": {"on_each_member's_sign": {"agree": 6, "disagree": 0, "too_close_to_tell": 1}, "on_each_pair's_order": {"agree": 18, "disagree": 0, "too_close_to_tell": 3}}, "PBEsol against r²SCAN": {"on_each_member's_sign": {"agree": 6, "disagree": 0, "too_close_to_tell": 1}, "on_each_pair's_order": {"agree": 19, "disagree": 0, "too_close_to_tell": 2}, "mean_difference": 0.0557, "mean_absolute_difference_as_percent_of_the_mean_size": 13.0, "mean_absolute_difference_in_changes_between_members_as_percent_of_their_mean_size": 11.9}, "RPBE against r²SCAN": {"on_each_member's_sign": {"agree": 6, "disagree": 0, "too_close_to_tell": 1}, "on_each_pair's_order": {"agree": 18, "disagree": 0, "too_close_to_tell": 3}, "mean_difference": 0.00857, "mean_absolute_difference_as_percent_of_the_mean_size": 6.7, "mean_absolute_difference_in_changes_between_members_as_percent_of_their_mean_size": 13.1}}}, {"quantity": "change in the ideal work of separation, in eV for each guest, when the interface is parted into two free faces, with the guest on the face of the wire", "methods_and_checks": ["r²SCAN relaxations, from a learned potential's search, with the other methods as single points on those structures, scaled to their own lattices. They're at 0 K, with one guest in a small periodic cell. A guest is kept to its named sort of site, in the bulk too, though it may prefer another. In our tests on 6 cases at interfaces, twice the area moved the lowest segregation energy by 0.04 eV on average (8% of the mean size, and at most 0.11 eV), and the change in the work of separation by 0.07 eV on average (8% of the mean size, and at most 0.18 eV). Harder searches on other potentials found a form over 0.05 eV lower, in the bulk or at the interface, in none of 20 random cases, and on the faces in 4 of 20. None of those tests had a compound wire or SiO2. This sort missed its lab check, of the sign of a guest's effect on adhesion. With the guest in the lowest form that counted on either face, r²SCAN (in some cases r²SCAN+rVV10) had the right sign in 12 of 13 cases where it lowers a measured adhesion, and in 6 of 11 where it raises one (3 of 11 before we found values on oxides' faces unsound, and stopped counting them). With the guest kept on the wire's face those were 9 of 13 and 9 of 11. Most of the measurements are loose, and a bare face can be far more reactive than a real one."], "members": [{"member": "coincidence interface of RuAl(110) with N-terminated TiN(111)", "note": "In r²SCAN, on the faces, the cell without the guest is magnetic, which may be an artefact.", "r²SCAN": -0.68, "PBEsol": -0.55, "RPBE": -0.65}, {"member": "coincidence interface of RuAl(110) with Si-terminated 3C-SiC(111)", "note": "In r²SCAN, at the interface, the cell without the guest is magnetic, which may be an artefact. In r²SCAN, PBEsol and RPBE, on the faces, the cell without the guest is magnetic, and the guest can change its moments. ", "r²SCAN": -0.16, "PBEsol": -0.1, "RPBE": -0.2}, {"member": "coincidence interface of RuAl(110) with Ti-terminated TiN(111)", "note": "In r²SCAN, PBEsol and RPBE, on the faces, the cell without the guest is magnetic, and the guest can change its moments. The clean RuAl parts more easily within itself, so this isn't where the joint would break, and its own atoms may also gain by staying on the other face.", "r²SCAN": 0.05, "PBEsol": 0.11, "RPBE": 0.03}, {"member": "coincidence interface of RuAl(110) with Ti(0001)", "note": "In r²SCAN, PBEsol and RPBE, on the faces, the cell without the guest is magnetic, and the guest can change its moments. The clean RuAl parts more easily within itself, so this isn't where the joint would break, and its own atoms may also gain by staying on the other face.", "r²SCAN": -0.49, "PBEsol": -0.42, "RPBE": -0.49}, {"member": "coincidence interface of RuAl(110) with Ta-terminated WC-type TaN(0001)", "note": "In r²SCAN, on the faces, the cell without the guest is magnetic, which may be an artefact. In r²SCAN, on the faces, the final single point has forces of up to 0.26 eV/Å, so the form may lie somewhat lower. The clean RuAl parts more easily within itself, so this isn't where the joint would break, and its own atoms may also gain by staying on the other face.", "r²SCAN": -0.06, "PBEsol": -0.01, "RPBE": -0.07}, {"member": "metastable form of the coincidence interface of RuAl(110) with O-terminated α-quartz SiO2(0001)", "note": "The clean interface is only metastable. In r²SCAN, at the interface, the final single point has forces of up to 0.27 eV/Å, so the form may lie somewhat lower. In r²SCAN and RPBE, at the interface, the cell without the guest is magnetic, which may be an artefact. In r²SCAN, PBEsol and RPBE, on the faces, the cell without the guest is magnetic, and the guest can change its moments. The clean RuAl parts more easily within itself, so this isn't where the joint would break, and its own atoms may also gain by staying on the other face. So its faces are metastable, and the value of a guest that disturbs them is unsure by up to about 2.1 eV. The bare oxygen-rich face is far more reactive than a real one, and the lowest way of pairing its oxygens wasn't searched for. The clean interface already has Ru on sites of the crystal's Al (0.5 to 2.6 Å from the plane). Sites here are named by their atoms in the clean cell. So a guest or vacancy in such an atom's place is really on the other sublattice, and its binding includes that antisite's removal, while the other element in its place restores the crystal's order.", "r²SCAN": -0.35, "PBEsol": -0.06, "RPBE": -0.33}, {"member": "coincidence interface of RuAl(110) with O-terminated α-quartz SiO2(0001)", "note": "In r²SCAN, at the interface, the final single point has forces of up to 0.25 eV/Å, so the form may lie somewhat lower. In r²SCAN and RPBE, at the interface, the cell without the guest is magnetic, which may be an artefact. In r²SCAN and RPBE, on the faces, the cell without the guest is magnetic, which may be an artefact. The clean RuAl parts more easily within itself, so this isn't where the joint would break, and its own atoms may also gain by staying on the other face. So its faces are metastable, and the value of a guest that disturbs them is unsure by up to about 1.3 eV. The bare oxygen-rich face is far more reactive than a real one, and the lowest way of pairing its oxygens wasn't searched for. The clean interface already has Ru on sites of the crystal's Al (2.4 to 2.6 Å from the plane). Sites here are named by their atoms in the clean cell. So a guest or vacancy in such an atom's place is really on the other sublattice, and its binding includes that antisite's removal, while the other element in its place restores the crystal's order.", "r²SCAN": -0.16, "PBEsol": -0.03, "RPBE": -0.2}], "agreement": {"margin": 0.05, "all methods": {"on_each_member's_sign": {"agree": 4, "disagree": 0, "too_close_to_tell": 3}, "on_each_pair's_order": {"agree": 16, "disagree": 0, "too_close_to_tell": 5}}, "PBEsol against r²SCAN": {"on_each_member's_sign": {"agree": 4, "disagree": 0, "too_close_to_tell": 3}, "on_each_pair's_order": {"agree": 16, "disagree": 0, "too_close_to_tell": 5}, "mean_difference": 0.113, "mean_absolute_difference_as_percent_of_the_mean_size": 40.5, "mean_absolute_difference_in_changes_between_members_as_percent_of_their_mean_size": 28.7}, "RPBE against r²SCAN": {"on_each_member's_sign": {"agree": 6, "disagree": 0, "too_close_to_tell": 1}, "on_each_pair's_order": {"agree": 20, "disagree": 0, "too_close_to_tell": 1}, "mean_difference": -0.00857, "mean_absolute_difference_as_percent_of_the_mean_size": 8.2, "mean_absolute_difference_in_changes_between_members_as_percent_of_their_mean_size": 10.8}}}, {"quantity": "change in the ideal work of separation, in eV for each guest, when the interface is parted into two free faces, with the guest on the face of the other material", "methods_and_checks": ["r²SCAN relaxations, from a learned potential's search, with the other methods as single points on those structures, scaled to their own lattices. They're at 0 K, with one guest in a small periodic cell. A guest is kept to its named sort of site, in the bulk too, though it may prefer another. In our tests on 6 cases at interfaces, twice the area moved the lowest segregation energy by 0.04 eV on average (8% of the mean size, and at most 0.11 eV), and the change in the work of separation by 0.07 eV on average (8% of the mean size, and at most 0.18 eV). Harder searches on other potentials found a form over 0.05 eV lower, in the bulk or at the interface, in none of 20 random cases, and on the faces in 4 of 20. None of those tests had a compound wire or SiO2. This sort missed its lab check, of the sign of a guest's effect on adhesion. With the guest in the lowest form that counted on either face, r²SCAN (in some cases r²SCAN+rVV10) had the right sign in 12 of 13 cases where it lowers a measured adhesion, and in 6 of 11 where it raises one (3 of 11 before we found values on oxides' faces unsound, and stopped counting them). With the guest kept on the wire's face those were 9 of 13 and 9 of 11. Most of the measurements are loose, and a bare face can be far more reactive than a real one."], "members": [{"member": "coincidence interface of RuAl(110) with Si-terminated 3C-SiC(111)", "note": "In r²SCAN, at the interface, the cell without the guest is magnetic, which may be an artefact. In r²SCAN, PBEsol and RPBE, on the faces, the cell without the guest is magnetic, and the guest can change its moments. ", "r²SCAN": 1.78, "PBEsol": 2.0, "RPBE": 1.45}, {"member": "coincidence interface of RuAl(110) with Ti-terminated TiN(111)", "note": "In r²SCAN, PBEsol and RPBE, on the faces, the cell without the guest is magnetic, and the guest can change its moments. The clean RuAl parts more easily within itself, so this isn't where the joint would break, and its own atoms may also gain by staying on the other face.", "r²SCAN": 1.79, "PBEsol": 2.39, "RPBE": 1.73}, {"member": "coincidence interface of RuAl(110) with Ti(0001)", "note": "In r²SCAN, PBEsol and RPBE, on the faces, the cell without the guest is magnetic, and the guest can change its moments. The clean RuAl parts more easily within itself, so this isn't where the joint would break, and its own atoms may also gain by staying on the other face.", "r²SCAN": 1.31, "PBEsol": 1.8, "RPBE": 1.25}, {"member": "coincidence interface of RuAl(110) with Ta-terminated WC-type TaN(0001)", "note": "In r²SCAN, on the faces, the cell without the guest is magnetic, which may be an artefact. In r²SCAN, on the faces, the final single point has forces of up to 0.26 eV/Å, so the form may lie somewhat lower. The clean RuAl parts more easily within itself, so this isn't where the joint would break, and its own atoms may also gain by staying on the other face.", "r²SCAN": 1.35, "PBEsol": 1.9, "RPBE": 1.25}], "agreement": {"margin": 0.05, "all methods": {"on_each_member's_sign": {"agree": 4, "disagree": 0}, "on_each_pair's_order": {"agree": 4, "disagree": 0, "too_close_to_tell": 2}}, "PBEsol against r²SCAN": {"on_each_member's_sign": {"agree": 4, "disagree": 0}, "on_each_pair's_order": {"agree": 4, "disagree": 0, "too_close_to_tell": 2}, "mean_difference": 0.465, "mean_absolute_difference_as_percent_of_the_mean_size": 29.9, "mean_absolute_difference_in_changes_between_members_as_percent_of_their_mean_size": 64.2}, "RPBE against r²SCAN": {"on_each_member's_sign": {"agree": 4, "disagree": 0}, "on_each_pair's_order": {"agree": 4, "disagree": 0, "too_close_to_tell": 2}, "mean_difference": -0.138, "mean_absolute_difference_as_percent_of_the_mean_size": 8.8, "mean_absolute_difference_in_changes_between_members_as_percent_of_their_mean_size": 45.5}}}]}